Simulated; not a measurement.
{"formula": "AgTi4Te8", "space_group": "F-43m", "property": "magnetic ground state among collinear orders", "method": {"name": "r²SCAN+rVV10", "program": "dft", "known_error": "On metals with no moment on V to Ni or in an f shell in our tests, it told rightly whether a magnet has a net moment or is an antiferromagnet in 4 of 7, gave moments to 7 of 18 that have no magnetic order, and made weak magnets' moments several times too large. Its competing phases and elements may have used any of our builds. Put on one zero, their energies agreed within 0.13 meV per atom in nine of ten, but about one magnetic run in fifty ended in another state."}, "notes": ["The moments are spins alone, and a site's is that within a sphere whose radius is about 0.4 of its atom's shortest bond.", "A label such as Te2 counts that element's sites, in the structure's order.", "The values with spin–orbit coupling rest on a further run, with no atom moved and the spins started along c. All the others leave it out."], "caution": "Some of these results are doubtful; see the notes after them.", "structure": {"cell": {"a": 11.342}, "sites": [["Ag", "4a", 0, 0, 0], ["Ti", "16e", 0.3836, 0.3836, 0.3836], ["Te", "16e", 0.1359, 0.1359, 0.1359], ["Te", "16e", 0.6261, 0.6261, 0.6261]], "relaxed_in": "r²SCAN+rVV10", "starting_structure": "a calculated one from the Alexandria database"}, "values": {"magnetic_order": "antiferromagnetic", "kind_of_order_is_decided_in_this_method": true, "net_moment_μB_per_formula_unit": 0.0, "site_moments_μB": {"Ti": [0.32, -0.32], "Te2": [0.03, -0.03]}, "with_spin_orbit": {"sizes_of_spin_moments_μB": {"Ti": 0.34}}, "without_it_on_the_same_k_points": {"sizes_of_spin_moments_μB": {"Ti": 0.32}}, "list_of_orders": [{"order": "parallel spins", "energy_meV_per_magnetic_atom": 0}, {"order": "the ground state's order (spins opposed in none of the Ti–Ti pairs at 3.76 Å and 2/3 at 4.26 Å)", "energy_meV_per_magnetic_atom": 2.8}, {"order": "spins opposed in 2/3 of the Ti–Ti pairs at 3.76 Å and none at 4.26 Å (0.2 μB on Ti)", "energy_meV_per_magnetic_atom": 8.4}, {"order": "no moments", "energy_meV_per_magnetic_atom": 8.8}]}, "ground_state": {"method": "r²SCAN+rVV10", "program": "dft", "energy_above_hull_meV_per_atom": 61}, "notes_on_the_results": {"notes": ["By their coarse meshes of k-points, the list's energies can be several meV off.", "Spins are parallel out to 3.74 Å, and opposed in 2/3 of the Ti–Ti pairs at 4.28 Å. The spins form (100) layers 2.6 to 3.0 Å apart, two up and two down. DFT often gives a metal weak moments that the real one lacks, so this one's may not be real.", "This is the lowest state found from seven collinear starts. The list's distances and energies, per Ti, are from rougher runs with fewer k-points, on the structure relaxed from parallel spins. With the two compared states relaxed and with the full k-points, this state lies 4.2 meV per Ti below parallel spins.", "In its magnetic order, a distortion shifts atoms by up to 0.07 Å, which is averaged out in the structure that is given. Before that averaging, Ti has 6 Te at 2.75 to 2.85 Å.", "Spin–orbit coupling takes the ground state's density of states at the Fermi level from 0.25 to 0.30 per eV per atom."]}}